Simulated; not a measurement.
{"kind": "the pinning of a ferroelectric domain wall by a point defect", "material": "HfO₂", "phase": "the polar orthorhombic phase (Pca2₁), with its long axis a, its polar and spacer layers of oxygen stacked along b, and its polar axis c. Its non-polar parent is taken as the cubic fluorite", "condition": "a bulk crystal strained across its polar axis, by +1% in both directions, with c relaxed, as in a film", "wall": "180° wall on (010), with the tetragonal pattern kept and the polar layers in register", "domains": "B is A under the operation (−a,b,−c) about a cation's site of the cubic fluorite. The tetragonal pattern is the oxygen columns' alternating shift along a.", "route": "As the wall moves, each oxygen stays within its own tetrahedron of cations.", "defect": "N in place of O, with a charge of −1", "site": "at (0.25, 0.75, 0.25) of the non-polar parent's cell. The oxygen's site has 3 cation neighbours in A and 3 in B", "method": "Plane-wave PAW DFT at 0 K, with no applied field and no zero-point energy, in our DFT code, whose builds are named with the runs below. The main method is r²SCAN+rVV10, on whose forces the structures were relaxed. The periodic cell has 216 sites and two walls, and is 46 Å long. Its vectors are held at the clean cell's, midway through a step. The defect repeats every 7.3 Å along the wall, one to 53 Å², and every energy is for that area. A uniform background balances its charge, with no correction. Its images make a charged sheet, whose field can attract a wall that is more polarisable than a domain. One wall was put at 4 places, 5.1 Å apart. At each, the defect began on its own site, wherever the switching had carried that, and its diffusion wasn't searched. Deep in a domain the defect lies 12.7 Å or more from either wall. Each time DFT relaxed it, the learned potential PET-MAD then relaxed 11 shaken copies, and DFT tried the lowest other forms that it found, and those from the wall's other places, if any. PET-MAD also relaxed up to 12 starts each time with one nearby oxygen moved by about 1 Å. DFT tried up to three low forms from those, and any like forms from the other places, short of a hop, which lowered none of the structures. Switching carries the defect along, and a wall that leaves it behind wasn't calculated. A wall's stated distance leaves out any slide or lean of under a fifth of a step. At its lowest place, the host's moves and any empty site count from a clean cell whose wall lies only about there, which can shift them by 0.1 Å or more. A climbing elastic band joins each place to the next. It began on the clean wall's path, and on another too where PET-MAD found a lower one from other orders of the moving rows. The values in r²SCAN, PBEsol, LDA and HSE06 are single points on the main method's structures, stretched to each one's own lattice, which tend to agree better than separate relaxations would. At this wall the LDA can favour the form halfway through a step, where it usually has no point. So its barriers, which count from a band's ends, can lie far under its highest climbs, as they did by 21 to 69% in three alloys that are rich in Zr. Our DFT code's energies are on a shifted 2×2×1 k-mesh, at a cutoff of 540 eV (510 in HSE06). Its search for lower electronic states was on for each of those points, which were closed shells, without spin.", "numerical_checks": "For 55 cases in AlN, GaN and ZnO, a cell of 1.5 or 2 times the area, with longer columns, changed 54 bindings by 0.012 eV on average (7% of their mean size, and 0.15 eV at most, though some under 0.04 eV rose by half or more), and one by 0.22 eV, or 46% (GaN's N vacancy with a charge of +3, which took another form in the wider cell). But the barrier through the defect, less the clean wall's, fell in 46 of the 47 that have one, on average by about 100% of its mean size, and in nine enough to change its sign. For three defects in PbTiO₃, at 2.25 times the area, those two changes were 27% and 87%. For six at HfO₂'s Pbca wall, at twice the area, they were 7% and 104%, and for a charged vacancy the second changed sign. At another of HfO₂'s (010) walls three bindings fell by 8 to 38%, most for a charged vacancy that had held the wall partway through a step. So barriers, and such bindings, hold only for the cell that is named. Other walls of fluorites, and the niobates, hadn't been compared so. In 16 cases VASP's bindings on the same structures differed by 4% on average. Three times as many shaken copies changed none of 15 defects in AlN, HfO₂ and PbTiO₃ by over 1 meV, but shakes can miss a lower form altogether. Only fluorites can have had such starts, and the method says if they did. ", "series": ["The 180° wall on (010), with the tetragonal pattern kept and the polar layers in register, moving so that each oxygen stays within its own tetrahedron of cations, in HfO₂, a bulk crystal strained across its polar axis, by +1% in both directions, with c relaxed, as in a film, with a defect at (0.25, 0.75, 0.25) of the non-polar parent's cell, in a supercell of 216 sites, changing the defect", "The 180° wall on (010), with the tetragonal pattern kept and the polar layers in register, moving so that each oxygen stays within its own tetrahedron of cations, in HfO₂, with N in place of O, with a charge of −1, at (0.25, 0.75, 0.25) of the non-polar parent's cell, changing the biaxial strain"], "lab_check": "No measured wall energy, barrier or binding energy was found for HfO₂ or ZrO₂, so these values are unchecked. Of the first twelve 180° walls calculated in Hf₀.₅Zr₀.₅O₂, the main method's lowest is the one that is locally Pbca, which is the one that has been imaged (PMC8814215). That is a weak test, since earlier calculations agree. A preprint's line scans find more La at two of HfO₂'s walls than in the domains (arXiv:2603.15041), and our mark, set beforehand, was that La paired with a vacancy binds by over 0.05 eV at more than half of the walls. It does so at four of the six that were calculated, one of them by only 0.07 eV, and the other two give no binding, since the vacancy hops. That too is weak, as it tests only a sign, and our rule for telling a hop was settled after those runs.", "frame": "The wall lies in the xy plane, with the domain A above it and B below, and a step moves it upwards, so that B grows. From the non-polar parent, A's cations are shifted against its anions towards +x, and B's towards −x, and at a 90° wall both towards +z as well. A row is a line of atoms along x.", "meanings": "The binding energy is how far the lowest of the wall's places lies below the defect deep in the domain that it prefers. It's about zero or negative for a defect that repels the wall. It's counted from the named site, and another may be far lower even in a domain. The highest climb is the largest rise from any place to a later one as the wall passes, where steps beyond those calculated are taken to have the clean barrier.", "binding_energy_eV": {"r²SCAN+rVV10": 0.084, "r²SCAN": 0.102, "PBEsol": 0.104, "LDA": 0.096, "HSE06": 0.132}, "energy_deep_in_B_less_that_deep_in_A_eV": {"r²SCAN+rVV10": 0.001, "r²SCAN": 0.0, "PBEsol": 0.001, "LDA": 0.002, "HSE06": 0.0}, "clean_wall's_barrier_eV": {"r²SCAN+rVV10": 0.315, "r²SCAN": 0.33, "PBEsol": 0.288, "LDA": 0.255, "HSE06": 0.318}, "barrier_of_the_step_through_the_defect_upwards_and_downwards_eV": {"r²SCAN+rVV10": [0.061, 0.063], "r²SCAN": [0.076, 0.084], "PBEsol": [0.043, 0.049], "LDA": [0.011, 0.009], "HSE06": [0.059, 0.069]}, "highest_climb_to_pass_the_defect_upwards_and_downwards_eV": {"r²SCAN+rVV10": [0.4, 0.399], "r²SCAN": [0.433, 0.433], "PBEsol": [0.393, 0.392], "LDA": [0.353, 0.351], "HSE06": [0.45, 0.45]}, "agreement": "The methods agree on the sign of the defect's binding energy to the wall, and span 36% of the largest value. The methods agree on the sign of the barrier of the step through the defect, as the mean of its two directions, less the clean wall's, and span 5% of the largest value. The methods agree on the sign of the highest climb to pass the defect, in the harder direction, less the clean wall's barrier, and span 36% of the largest value.", "as_the_wall_passes": {"states": ["defect deep in A", "wall 7.7 Å below the defect", "top of band 1", "wall 2.5 Å below the defect", "top of band 2", "wall 2.5 Å above the defect", "top of band 3", "wall 7.6 Å above the defect", "defect deep in B"], "energies_eV": {"r²SCAN+rVV10": [0.0, -0.011, 0.269, -0.082, -0.021, -0.084, 0.269, -0.011, 0.001], "r²SCAN": [0.0, -0.013, 0.262, -0.094, -0.018, -0.102, 0.262, -0.013, 0.0], "PBEsol": [0.0, -0.011, 0.243, -0.099, -0.055, -0.104, 0.243, -0.011, 0.001], "LDA": [0.0, -0.011, 0.237, -0.096, -0.084, -0.094, 0.237, -0.01, 0.002], "HSE06": [0.0, -0.014, 0.235, -0.122, -0.063, -0.132, 0.234, -0.014, 0.0]}}, "in_r²SCAN+rVV10": {"clean_wall_energy_mJ_per_m2": 370, "single_domain": {"lattice_Å": {"a": 5.284, "b": 5.068, "c": 5.013}, "tensile_stress_GPa": {"a": 4.7, "b": 4.8, "c": 0.0}, "change_of_polarisation_as_the_wall_passes_by_Berry_phases_µC_per_cm2": 101.3}, "deep_in_A": {"N in place of O": {"distances_to_the_nearest_counter_ions_Å": [2.0, 2.07, 2.07, 3.24], "Bader_charge": -1.71}, "furthest_move_of_a_host_atom": "O, by 0.09 Å"}, "deep_in_B": {"N in place of O": {"distances_to_the_nearest_counter_ions_Å": [2.0, 2.07, 2.07, 3.24], "Bader_charge": -1.71}, "furthest_move_of_a_host_atom": "O, by 0.09 Å"}, "at_the_lowest_of_the_wall's_places": {"N in place of O": {"distances_to_the_nearest_counter_ions_Å": [2.05, 2.07, 2.13, 2.52], "Bader_charge": -1.76}, "furthest_move_of_a_host_atom": "O, by 0.24 Å"}}, "from_the_last_filled_level_to_the_first_empty_one_on_the_k-mesh_deep_in_A_deep_in_B_and_at_the_lowest_place_eV": {"about": "The charged sheet bends the bands across this cell, which can narrow these by 1 eV or more, and in a squat cell its images can widen them. So they're neither the crystal's gap nor a lone defect's level.", "r²SCAN+rVV10": [3.68, 3.69, 3.94], "HSE06": [4.54, 4.55, 4.85], "with_the_walls_and_no_defect": {"r²SCAN+rVV10": 4.83, "HSE06": 5.97}}, "structure_in_r²SCAN+rVV10": {"about": "The atoms within 3.9 Å of the defect at the lowest of the wall's places, in Å from it.", "atoms": ["N 0.000 0.000 0.000", "Hf 1.004 1.091 1.412", "Hf -1.539 0.772 -1.146", "Hf 0.921 -1.482 -1.218", "Hf -1.313 -1.684 1.338", "O 0.209 -2.579 0.339", "O -2.529 -0.880 -0.080", "O -0.293 -0.468 -2.648", "O 2.647 -0.911 -0.186", "O 0.157 2.804 0.349", "O -0.396 -0.489 2.790", "O -2.330 1.715 0.432", "O -0.333 2.151 -2.261", "O 2.701 1.723 0.393", "O 2.203 -0.222 -2.607", "O -0.257 2.112 2.694", "O 2.134 -0.067 2.765", "Hf 3.437 0.824 -1.225", "O -2.802 -0.252 -2.585", "O -0.333 -3.120 -2.276", "Hf 0.933 1.130 -3.602"]}, "run_times": ["r²SCAN+rVV10 relaxation of the unit cell in our DFT code, with starts or steps proposed by the learned potential PET-MAD, and its Berry phases, 2 runs (12 atoms): 72 to 73 s each on 8 vCPUs (AMD EPYC).", "r²SCAN+rVV10 relaxations and elastic bands of a clean wall in our DFT code, with starts or steps proposed by the learned potential PET-MAD and a rough term for long-range fields (108 atoms): 2,354 s on 16 vCPUs (AMD EPYC).", "r²SCAN+rVV10 single points in our DFT code, with a search for lower electronic states, 3 runs (108 to 216 atoms): 1,049 to 4,860 s each on 16 vCPUs (AMD EPYC 9755, Intel Xeon).", "r²SCAN+rVV10 relaxations and elastic bands of the clean wall in the defect's cell, in our DFT code, with starts or steps proposed by the learned potential PET-MAD (216 atoms): 4,756 s on 32 vCPUs (AMD EPYC).", "r²SCAN+rVV10 relaxations of the defect with the wall at one place, in our DFT code, with starts or steps proposed by the learned potential PET-MAD, 6 runs (216 atoms): 445 to 1,150 s each on 16 vCPUs (AMD EPYC, Intel Xeon).", "r²SCAN+rVV10 relaxations in our DFT code, where the defect's forms at the wall's places differed, from each other's (216 atoms): 1,824 s on 16 vCPUs (AMD EPYC).", "a search by the learned potential PET-MAD for forms of the defect with one anion moved far, and r²SCAN+rVV10 relaxations in our DFT code of any low ones, 6 runs: 137 to 265 s each on 16 vCPUs (AMD EPYC, Intel Xeon).", "r²SCAN+rVV10 elastic bands of one step of the wall, in our DFT code, with starts or steps proposed by the learned potential PET-MAD, 3 runs (216 atoms): 2,809 to 3,501 s each on 16 vCPUs (AMD EPYC, Intel Xeon).", "r²SCAN relaxation of the unit cell in our DFT code, with starts or steps proposed by the learned potential PET-MAD, and its Berry phases, 2 runs (12 atoms): 61 to 86 s each on 8 vCPUs (AMD EPYC).", "r²SCAN single points in our DFT code, with a search for lower electronic states, 2 runs (216 atoms): 2,198 to 3,204 s each on 16 vCPUs (AMD EPYC, Intel Xeon).", "PBEsol relaxation of the unit cell in our DFT code, with starts or steps proposed by the learned potential PET-MAD, and its Berry phases, 2 runs (12 atoms): 63 to 69 s each on 8 vCPUs (AMD EPYC).", "PBEsol single points in our DFT code, with a search for lower electronic states, 2 runs (216 atoms): 446 to 1,133 s each on 16 vCPUs (AMD EPYC).", "LDA relaxation of the unit cell in our DFT code, with starts or steps proposed by the learned potential PET-MAD, and its Berry phases, 2 runs (12 atoms): 55 to 124 s each on 8 vCPUs (AMD EPYC).", "LDA single points in our DFT code, with a search for lower electronic states, 2 runs (216 atoms): 592 to 837 s each on 16 vCPUs (AMD EPYC, Intel Xeon).", "HSE06 relaxation of the unit cell in our DFT code, with starts or steps proposed by the learned potential PET-MAD, 2 runs (12 atoms): 63 to 126 s each on 8 vCPUs (AMD EPYC).", "HSE06 single points in our DFT code, with a search for lower electronic states, 2 runs (216 atoms): 176 to 351 s each on one H100."]}